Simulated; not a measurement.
{"formula": "PtS", "space_group": "P4_2/mmc", "property": "the cohesive energy, and the share of it that comes from correlation", "method": {"name": "AFQMC on cohesion, starting from the crystal as relaxed in r²SCAN", "program": "Our DFT code; VASP 6.6.1", "as_run": ["Our DFT code calculated the energy by auxiliary-field quantum Monte Carlo (AFQMC) for the structure that r²SCAN relaxed, in a supercell of 8 atoms at one k-point, with a basis made from PBEsol's orbitals. VASP carried it to the infinite crystal by the random-phase approximation (RPA) on Hartree–Fock orbitals."], "by_quantity": ["cohesive energy: AFQMC"], "in_general": "Auxiliary-field quantum Monte Carlo (AFQMC), without a constraint, in a supercell of up to 168 electrons, carried to the infinite crystal by Hartree–Fock and the random-phase approximation (RPA). It leaves out vibrations and spin–orbit coupling. Our DFT code does the random walk, with harder atomic datasets than a ground state's, at their own cutoff. VASP gives Hartree–Fock and the RPA. Our own scripts choose the supercells, extrapolate in the basis and the k-mesh, and add the parts.", "caveats": ["The error is judged from tests against measurements, the walk's noise and the supercell's shape."]}, "notes": ["Our DFT code calculated the energy by auxiliary-field quantum Monte Carlo (AFQMC) for the structure that r²SCAN relaxed, in a supercell of 8 atoms at one k-point, with a basis made from PBEsol's orbitals. VASP carried it to the infinite crystal by the random-phase approximation (RPA) on Hartree–Fock orbitals.", "All of these leave out spin–orbit coupling, which lowers a free atom of Pt. That would make a measured cohesive energy lower by up to 0.27 eV per atom, which the error doesn't include.", "The error is judged from tests against measurements, the walk's noise and the supercell's shape. Much of it cancels between two forms of one formula, whose corrections have differed by about 0.02 eV per atom in our runs. The walk had 208 orbitals, and was carried to a complete basis by walking with more for each electron in a cell of 4 atoms."], "caution": "Some of these results are doubtful; see the notes after them.", "values": {"cohesive_energy_by_AFQMC_in_eV_per_atom": 4.99, "correction_by_AFQMC_to_the_cohesive_energy_in_eV_per_atom": 0.13, "share_of_the_cohesive_energy_that_comes_from_correlation_in_%": 55}, "structure": {"cell": {"a": 3.495, "c": 6.112}, "sites": [["Pt", "2c", 0, 0.5, 0], ["S", "2e", 0, 0, 0.25]], "relaxed_in": "r²SCAN", "starting_structure": "a measured one from the Crystallography Open Database"}, "notes_on_the_results": {"notes": ["Cohesive energy by AFQMC: 4.99 ± 0.17 eV per atom, from free atoms that are calculated in the same way, without zero-point motion.", "r²SCAN itself gives 4.86 eV per atom, so the correction by AFQMC is 0.13 ± 0.17.", "That correction is no more than its error, so it doesn't settle whether the two methods disagree.", "On the same structure, Hartree–Fock gives 2.25 eV per atom, and with the RPA's correlation on its orbitals it gives 4.23. The walk adds 0.76 to that, since the RPA overstates the free atoms' correlation more than the crystal's. So correlation gives 55 ± 1% of the cohesive energy.", "The free atom of Pt had a basis from r²SCAN's orbitals, since PBEsol's didn't converge for it."], "on_the_method": {"uncertainty_of_the_calculation": {"cohesive energy": "0.17 eV per atom"}}}, "run_times": {"this_calculation": ["Our DFT code, PBEsol ground state (4 atoms, 32 k-points): 1 s on 4 vCPUs (Intel Xeon).", "Our DFT code, free-projection AFQMC energy with its PBEsol orbitals, 2 runs (1 k-point, statistical error of 1.5 meV per atom): 11 min (8 atoms, 64 correlated electrons, 208 orbitals) and 11 min (4 atoms, 32 correlated electrons, 368 orbitals) on 32 vCPUs.", "Our DFT code, free-projection AFQMC energy with its PBEsol orbitals, 2 runs (4 atoms, 1 k-point, 32 correlated electrons): 2.1 min (104 orbitals, statistical error of 1.4 meV per atom) and 5.6 min (192 orbitals, statistical error of 1.7 meV per atom) on 16 vCPUs (Intel Xeon)."]}}